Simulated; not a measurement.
{"formula": "Fe2BeP", "space_group": "Fm-3m", "property": "relaxed structure and formation energy", "method": {"name": "r²SCAN", "program": "dft", "known_error": "On compounds other than oxides and halides in our tests, it missed measured formation enthalpies by 0.06 eV per atom and volumes by 1.6% on average. Its competing phases and elements may have used any of our builds. Put on one zero, their energies agreed within 0.13 meV per atom in nine of ten, but about one magnetic run in fifty ended in another state."}, "notes": ["A learned potential took the relaxation's first steps, and DFT finished it. No distortion of lower symmetry was looked for, except any that an order of spins or orbitals brings, so the crystal may be unstable against one.", "The hull is built from a list of measured and predicted phases of these elements, in the same method. Most of those were relaxed by a learned potential and then loosely by DFT, which in a few left the potential's cell as it was.", "In our tests the cohesive energies of 22 transition metals missed by 0.4 eV per atom on average, and a compound carries its elements' errors in proportion.", "The states at the Fermi level are averaged over about 0.1 eV.", "Our list of phases has no other structure of this formula, so none was compared.", "r²SCAN puts the magnetic metals Cr, Fe and Co too low in energy beside many of their compounds, so one that has been made can seem unstable, most of all where that element is among its competing phases. In our tests, the formation energies of CoSb, Co₂P, Zr₂Co, HfCo₂, FeGe, FeSi and Cr₃Si lay about 0.1 to 0.2 eV per atom above measured ones, but those of Pt's alloys with Cr or Fe (CrPt₃, FePt, FePt₃ and Fe₃Pt) lay about as far below."], "values": {"formation_energy_eV_per_atom": -0.204, "energy_above_hull_meV_per_atom": 118, "cohesive_energy_eV_per_atom": 4.33, "band_gap_eV": 0.0, "states_at_fermi_level_per_eV_per_atom": 0.62, "unenhanced_sommerfeld_coefficient_mJ_per_K2_per_mol_of_atoms": 1.47, "density_g_per_cm3": 6.99, "volume_Å3_per_atom": 9.01, "magnetic_order": "none", "list_of_orders": [{"order": "parallel spins", "energy_meV_per_magnetic_atom": -0.9}, {"order": "no moments", "energy_meV_per_magnetic_atom": 0}], "dimensions_of_bonding": 3, "is_polar": false, "nearest_neighbours_Å": {"Fe–Be": 2.27, "Fe–P": 2.27}, "neighbours": {"Fe": "4 P at 2.27 Å, 4 Be at 2.27 Å and 6 Fe at 2.62 Å [FeP₄ tetrahedron]", "Be": "8 Fe at 2.27 Å and 6 P at 2.62 Å", "P": "8 Fe at 2.27 Å and 6 Be at 2.62 Å [PFe₈ cube]"}, "shortest_distances_of_other_pairs_Å": {"Be–Be": 3.71}, "lowest_mixture_of_other_formulas": [{"formula": "FeBe2", "space_group": "P6_3/mmc", "share_of_atoms": 0.375, "formation_energy_eV_per_atom": -0.233, "structure_is_from": "the Materials Project"}, {"formula": "FeP", "space_group": "Pnma", "share_of_atoms": 0.375, "formation_energy_eV_per_atom": -0.45, "structure_is_from": "the Materials Project"}, {"formula": "Fe3P", "space_group": "I-4", "share_of_atoms": 0.25, "formation_energy_eV_per_atom": -0.264, "structure_is_from": "the Materials Project"}], "energy_above_that_mixture_meV_per_atom": 118}, "structure": {"cell": {"a": 5.244}, "sites": [["Fe", "8c", 0.25, 0.25, 0.25], ["Be", "4a", 0, 0, 0], ["P", "4b", 0.5, 0.5, 0.5]], "relaxed_in": "r²SCAN", "before_relaxation": {"source": "a calculated one from the Open Quantum Materials Database", "space_group": "Fm-3m", "cell": {"a": 5.28}, "sites": [["Fe", "8c", 0.25, 0.25, 0.25], ["Be", "4a", 0, 0, 0], ["P", "4b", 0.5, 0.5, 0.5]]}}, "notes_on_the_results": {"notes": ["Through its 4 P, Fe shares faces with 4 Be, edges with 6 Fe, and corners with 16 Fe (Fe–P–Fe 109 to 180°) and 12 Be. Through its 6 P, Be shares faces with 8 Fe, edges with 12 Be, and corners with 24 Fe and 6 Be (Be–P–Be 180°).", "The formation energy is relative to ferromagnetic bcc Fe, hcp Be and black P (measured enthalpies usually start from red P or else from white P, which lies higher).", "The relaxed crystal is itself among the listed phases, one from OQMD.", "This is the lowest state found from 13 collinear starts. The list's distances and energies, per Fe, are from rougher runs with fewer k-points, on the structure relaxed from parallel spins. With the two compared states relaxed and with the full k-points, the lowest of them loses its moments."]}, "run_times": {"relaxation_and_ground_state": ["The learned potential PET-OMat, first guess at the structure, which DFT may not use (4 atoms): 12 s on 4 vCPUs (AMD EPYC).", "r²SCAN single point, 16 runs: from 4 s (4 atoms, 1,024 k-points, light settings) to 13 s (16 atoms, 256 k-points, spin-polarised, light settings) on 4 vCPUs (Intel Xeon), summing to 1.8 min.", "r²SCAN relaxation, 4 runs (4 atoms): from 4 s (1,024 k-points, 6 steps) to 20 s (1,024 k-points, spin-polarised, 6 steps) on 4 vCPUs (Intel Xeon), summing to 54 s.", "r²SCAN relaxation, 4 runs (4 atoms, 18×18×18 k-mesh, spin-polarised): from 6 s (4 steps) to 10 s (5 steps) on 16 vCPUs (Intel Xeon), summing to 31 s.", "r²SCAN single point with band energies (4 atoms, 11×11×11 k-mesh, bands at 199 k-points): 8 s on 4 vCPUs (Intel Xeon).", "Together these used 20 vCPU-minutes."]}}